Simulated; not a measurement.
{"material": "Pbcn Mo₂C(010) on P6₃/mmc MnAs(10-11)", "family": "joints between two conductors", "design": {"substrate": "MnAs", "film": "Mo2C", "fit": 1}, "method": "One abrupt interface between two stoichiometric slabs in vacuum, at 0 K, with the film strained to the substrate. Indices are on the axes of each space group's standard setting. Each crystal was relaxed beforehand in r²SCAN+rVV10 in VASP. The learned potential PET-MAD ranked its faces and endings, and with D3 chose the arrangement, and but for magnetic metals and some other magnets set the film's thinning and inner displacements and each slab's far face, which DFT holds as they are. r²SCAN+rVV10 in our DFT code (PAW, 480 eV, dipole correction) relaxed up to 6 Å on each side of the interface, and the same atoms of each slab alone, for up to three pairs of endings. The values are those of the pair with the highest work of separation less the cost of its two cuts, which is the potential's less what the bare slabs gain in DFT.", "check_against_measurements": {"summary": "The works were compared with published values for 30 pairs. The 6 pairs of solid elements, whose values rest on estimated surface energies, were 0.27 J/m² off (root mean square), but the 24 of a metal on a carbide, nitride or boride, mostly measured as liquid drops and then raised by 28% (the median by which the solid metals' calculated surface energies exceed their liquids' measured surface tensions), were 1.3 J/m² too high on average, and their differences hardly beat predicting none (1.15 against 1.26 J/m²). The work functions of 41 faces, nearly all of elements, were 0.31 eV off, and 0.11 eV too low on average. Works between other compounds, and the distance, are unchecked. About a fifth of the library was added after this comparison: most of its magnets, ordered alloys and semimetals, every crystal of over 24 atoms, and those with Pr, Nd or a noble gas.", "properties": {"work of separation": {"bar": "missed, with an error in a change of 1.18 J/m², against a bar of 0.45 and 1.44 for predicting no change", "least_change_taken_as_resolved": "1.45 J/m²"}, "contact potential": {"bar": "missed, with an error in a change of 0.41 eV, against a bar of 0.30 and 0.82 for predicting no change", "least_change_taken_as_resolved": "0.45 eV"}}}, "warnings": ["r²SCAN often makes a magnetic metal's moments too large, as it may MnAs's.", "Nothing tests how far the two crystals would react in time, or whether this interface could be grown. Other faces, endings or oxygen contents can give very different values."], "substrate": {"formula": "MnAs", "space_group": "P6_3/mmc", "lattice_lengths_A": [3.736, 3.736, 5.686], "face": "(10-11)", "cells_in_the_ending": 1, "outer_planes_before_relaxing": "Mn, MnAs at 1.3 Å, As at 1.6 Å, Mn at 2.8 Å", "on_the_relaxed_bare_face": "each element's outermost atom lies at a depth of 0.0 Å for Mn and 0.8 Å for As", "bare_work_function_eV": 3.54}, "film": {"formula": "Mo2C", "space_group": "Pbcn", "lattice_lengths_A": [4.721, 6.046, 5.207], "face": "(010)", "cells_in_the_ending": 1, "outer_planes_before_relaxing": "Mo₂C, Mo₂C at 1.5 Å", "on_the_relaxed_bare_face": "each element's outermost atom lies at a depth of 0.0 Å for C and 0.2 Å for Mo", "note": "The lattice lengths are the unstrained crystal's, and the bare levels the strained film's.", "bare_work_function_eV": 4.3}, "fit": "3 cells of Mo₂C(010) on 3 of MnAs(10-11), with [101] along [2-1-1-3], in 73.3 Å² and 132 atoms; the film is strained by +4.2% and −4.6% in the plane and +0.2% along its normal", "values": {"work_of_separation_J_per_m2": 3.4, "shortest_distance_across_A": 1.92, "contact_potential_eV": 0.76}, "standard_errors": {}, "definitions": {"work_of_separation_J_per_m2": "The energy to part the interface into two relaxed slabs, with the film still strained.", "shortest_distance_across_A": "The shortest distance between an atom of the substrate and one of the film.", "contact_potential_eV": "The film's work function less the substrate's, on the bare faces that join."}, "search": ["the learned potential PET-MAD, with D3's dispersion, relaxed 32 placings of 4 pairs of endings, and has a work of separation of 4.63 J/m² for this one", "MnAs ends, before relaxing and in one cell of its face, in Mn, MnAs at 1.3 Å, As at 1.6 Å, Mn at 2.8 Å", "Mo₂C ends, before relaxing and in one cell of its face, in Mo₂C, Mo₂C at 1.5 Å", "the potential has no spin, and was given V in place of Mn", "in the search, magnetic MnAs kept its bulk's structure throughout"], "other_endings": ["in the same DFT with Mo₂C ending in another arrangement of the same planes, which ranks 0.28 J/m² behind: contact potential +0.71 eV and work of separation 3.19 J/m², with a bare work function of 4.24 eV for Mo₂C and C–Mn nearest across (its joined cell's furthest atom, of C, moved 1.66 Å; less sure, for a rearranged joined cell)", "in the same DFT with MnAs ending in MnAs, As at 0.5 Å, Mn at 1.6 Å, MnAs at 2.9 Å, which ranks 0.53 J/m² behind: contact potential −0.60 eV and work of separation 2.97 J/m², with a bare work function of 4.90 eV for MnAs and C–Mn nearest across (its joined cell's furthest atom, of Mn, moved 0.40 Å; less sure, for an unsettled relaxation)"], "bonding": "shortest distance across 1.92 Å (C–Mn, the film's atom first); contacts within 1.17 times their covalent radii and 0.7 Å of both atoms' shortest: C–Mn 5.5 per nm² at 1.92–2.32 Å, Mo–Mn 8.2 per nm² at 2.45–3.00 Å, Mo–As 10.9 per nm² at 2.52–3.19 Å", "magnetism": ["bulk MnAs is ferromagnetic, with 3.8 µB on Mn and 3.6 µB for each formula unit, which came lowest from 6 collinear starts in VASP's r²SCAN before it was relaxed, by 61 meV for each magnetic atom; longer and non-collinear orders weren't tried, and the real crystal's may differ", "in our DFT code's spheres, which differ from VASP's, its magnetic atoms nearest the interface have 2.6 to 3.5 µB on Mn, against 3.7 to 4.0 µB on Mn at the bare face; inside the slab they have 3.6 to 3.7 µB on Mn", "with spins started as in the bulk, the joined cell has 101.0 µB, and its parts 110.7"], "moments_of_the_structures_atoms_bohr_magnetons": [-0.28, 3.84, -0.29, 3.65, -0.21, 3.64, -0.17, 3.69, -0.16, 3.69, -0.16, 3.6, -0.16, 3.52, -0.16, 3.68, -0.12, 3.23, -0.1, 2.66, -0.28, 3.84, -0.3, 3.65, -0.21, 3.64, -0.17, 3.69, -0.16, 3.69, -0.17, 3.64, -0.16, 3.76, -0.19, 3.69, -0.1, 3.49, -0.11, 2.65, -0.27, 3.84, -0.29, 3.65, -0.21, 3.65, -0.17, 3.7, -0.17, 3.71, -0.18, 3.64, -0.15, 3.74, -0.19, 3.74, -0.1, 3.36, -0.11, 2.77, -0.13, -0.13, -0.0, 0.0, -0.01, -0.01, -0.01, -0.01, -0.0, -0.0, -0.0, -0.01, 0.01, 0.0, -0.0, -0.01, -0.01, -0.01, 0.01, -0.02, 0.0, -0.06, -0.17, -0.17, -0.12, -0.13, -0.0, 0.0, -0.01, -0.01, -0.01, -0.02, -0.0, -0.0, -0.0, -0.01, -0.01, 0.0, -0.0, -0.01, -0.0, -0.01, -0.02, -0.01, 0.01, -0.06, -0.2, 0.02, -0.12, -0.11, -0.0, 0.0, -0.01, -0.01, -0.02, -0.01, -0.0, -0.0, 0.0, 0.01, -0.01, 0.01, -0.0, -0.0, -0.01, -0.01, -0.03, 0.03, 0.01, -0.07, -0.05, -0.05], "structure": {"cell_A": [[1.868, 6.542, 0.0], [-11.208, 0.0, 0.0], [0.0, 0.0, 38.4]], "symbols": "As Mn As Mn As Mn As Mn As Mn As Mn As Mn As Mn As Mn As Mn As Mn As Mn As Mn As Mn As Mn As Mn As Mn As Mn As Mn As Mn As Mn As Mn As Mn As Mn As Mn As Mn As Mn As Mn As Mn As Mn Mo Mo C C Mo Mo Mo Mo C C Mo Mo Mo Mo C C Mo Mo Mo Mo C C Mo Mo Mo Mo C C Mo Mo Mo Mo C C Mo Mo Mo Mo C C Mo Mo Mo Mo C C Mo Mo Mo Mo C C Mo Mo Mo Mo C C Mo Mo Mo Mo C C Mo Mo Mo Mo C C Mo Mo", "substrate_atoms": 60, "positions_from_the_learned_potential_A": [[-7.47, 0.84, 6.91], [-5.6, 2.61, 7.14], [-7.47, 4.38, 7.38], [-5.6, 0.14, 8.55], [-5.6, 2.44, 9.72], [-7.47, 4.21, 9.96], [-5.6, 5.98, 10.19], [-7.47, 1.74, 11.36], [-7.47, 4.04, 12.53], [-5.6, 5.81, 12.77], [-5.6, 1.04, 13.0], [-5.6, 3.34, 14.17], [-5.6, 5.64, 15.35], [-5.6, 0.87, 15.58], [-7.47, 2.64, 15.81], [-7.47, 4.94, 16.99], [-5.6, 0.7, 18.16], [-7.47, 2.47, 18.39], [-5.6, 4.24, 18.63], [-7.47, 0.0, 19.8], [-3.74, 0.84, 6.91], [-1.87, 2.61, 7.14], [-3.74, 4.38, 7.38], [-1.87, 0.14, 8.55], [-1.87, 2.44, 9.72], [-3.74, 4.21, 9.96], [-1.87, 5.98, 10.19], [-3.74, 1.74, 11.36], [-3.74, 4.04, 12.53], [-1.87, 5.81, 12.77], [-1.87, 1.04, 13.0], [-1.87, 3.34, 14.17], [-1.87, 5.64, 15.35], [-1.87, 0.87, 15.58], [-3.74, 2.64, 15.81], [-3.74, 4.94, 16.99], [-1.87, 0.7, 18.16], [-3.74, 2.47, 18.39], [-1.87, 4.24, 18.63], [-3.74, 0.0, 19.8], [0.0, 0.84, 6.91], [-9.34, 2.61, 7.14], [-0.0, 4.38, 7.38], [-9.34, 0.14, 8.55], [-9.34, 2.44, 9.72], [0.0, 4.21, 9.96], [-9.34, 5.98, 10.19], [0.0, 1.74, 11.36], [0.0, 4.04, 12.53], [-9.34, 5.81, 12.77], [-9.34, 1.04, 13.0], [-9.34, 3.34, 14.17], [-9.34, 5.64, 15.35], [-9.34, 0.87, 15.58], [-0.0, 2.64, 15.81], [0.0, 4.94, 16.99], [-9.34, 0.7, 18.16], [0.0, 2.47, 18.39], [-9.34, 4.24, 18.63], [0.0, 0.0, 19.8], [-7.59, 0.28, 31.27], [-6.64, 4.44, 31.26], [-4.94, 3.44, 31.49], [-5.87, 0.18, 30.03], [-4.27, 4.7, 29.88], [-5.61, 2.2, 29.87], [-6.86, 4.38, 28.46], [-7.38, 0.34, 28.47], [-2.76, 4.54, 28.4], [-6.19, 5.63, 26.91], [-5.62, 2.14, 26.92], [-4.26, 4.76, 26.92], [-7.37, 0.39, 25.41], [-6.9, 4.32, 25.42], [-4.96, 3.46, 25.45], [-5.78, 0.19, 23.94], [-4.21, 4.71, 23.92], [-5.6, 2.21, 23.91], [-6.81, 4.28, 22.62], [-7.2, 0.33, 22.46], [-2.74, 4.58, 22.36], [-6.06, 5.32, 21.13], [-5.9, 2.09, 20.58], [-4.25, 4.37, 20.88], [1.13, 4.64, 31.27], [0.21, 2.26, 31.26], [-9.3, 1.26, 31.49], [-8.37, 4.54, 30.03], [-8.62, 2.52, 29.88], [-9.97, 0.02, 29.87], [-0.01, 2.2, 28.46], [1.34, 4.7, 28.47], [-7.12, 2.36, 28.4], [0.66, 3.45, 26.91], [-8.11, 6.5, 26.92], [-8.62, 2.58, 26.92], [1.3, 4.75, 25.4], [-0.02, 2.13, 25.43], [-9.28, 1.27, 25.42], [-8.46, 4.45, 23.93], [-8.69, 2.43, 23.75], [-8.21, 6.5, 23.96], [0.04, 2.2, 22.54], [1.34, 4.69, 22.33], [-7.16, 2.34, 22.24], [0.58, 3.29, 20.76], [-9.56, 0.01, 21.37], [-8.81, 2.45, 20.72], [-3.23, 2.46, 31.27], [-4.15, 0.08, 31.26], [-0.58, 5.62, 31.49], [-1.52, 2.36, 30.03], [-1.78, 0.34, 29.88], [-1.25, 4.38, 29.87], [-4.37, 0.02, 28.46], [-3.02, 2.52, 28.47], [-0.27, 0.18, 28.4], [-3.7, 1.27, 26.91], [-1.26, 4.32, 26.92], [-1.77, 0.4, 26.92], [-3.01, 2.6, 25.46], [-2.49, 6.5, 25.42], [-0.57, 5.66, 25.41], [-1.51, 2.36, 23.99], [-1.76, 0.32, 23.77], [-1.24, 4.41, 23.88], [-4.34, 0.1, 22.25], [-3.1, 2.56, 22.64], [-0.37, 0.2, 22.11], [-3.85, 1.98, 20.68], [-1.14, 4.25, 21.02], [-1.91, 1.14, 20.82]], "relaxed_positions_A": [[-7.47, 0.84, 6.91], [-5.6, 2.61, 7.14], [-7.47, 4.38, 7.38], [-5.6, 0.14, 8.55], [-5.6, 2.44, 9.72], [-7.47, 4.21, 9.96], [-5.6, 5.98, 10.19], [-7.47, 1.74, 11.36], [-7.47, 4.04, 12.53], [-5.6, 5.81, 12.77], [-5.6, 1.04, 13.0], [-5.6, 3.34, 14.17], [-5.6, 5.64, 15.35], [-5.61, 0.86, 15.48], [-7.46, 2.66, 15.76], [-7.42, 4.96, 17.03], [-5.64, 0.77, 17.94], [-7.34, 2.48, 18.27], [-5.55, 4.14, 18.69], [-7.35, 0.11, 19.54], [-3.74, 0.84, 6.91], [-1.87, 2.61, 7.14], [-3.74, 4.38, 7.38], [-1.87, 0.14, 8.55], [-1.87, 2.44, 9.72], [-3.74, 4.21, 9.96], [-1.87, 5.98, 10.19], [-3.74, 1.74, 11.36], [-3.74, 4.04, 12.53], [-1.87, 5.81, 12.77], [-1.87, 1.04, 13.0], [-1.87, 3.34, 14.17], [-1.87, 5.61, 15.34], [-1.87, 0.85, 15.57], [-3.75, 2.61, 15.82], [-3.75, 4.89, 16.99], [-2.11, 0.63, 18.19], [-3.73, 2.42, 18.66], [-1.92, 4.14, 18.62], [-4.23, -0.15, 19.59], [0.0, 0.84, 6.91], [-9.34, 2.61, 7.14], [0.0, 4.38, 7.38], [-9.34, 0.14, 8.55], [-9.34, 2.44, 9.72], [0.0, 4.21, 9.96], [-9.34, 5.98, 10.19], [0.0, 1.74, 11.36], [0.0, 4.04, 12.53], [-9.34, 5.81, 12.77], [-9.34, 1.04, 13.0], [-9.34, 3.34, 14.17], [-9.32, 5.62, 15.38], [-9.33, 0.88, 15.59], [-0.01, 2.6, 15.8], [-0.01, 4.78, 17.0], [-9.34, 0.83, 18.28], [-0.1, 2.37, 19.28], [-9.22, 3.96, 18.59], [-0.12, -0.34, 18.98], [-7.66, 0.32, 31.23], [-6.71, 4.48, 31.22], [-5.01, 3.48, 31.45], [-5.95, 0.22, 29.99], [-4.34, 4.74, 29.84], [-5.68, 2.24, 29.84], [-6.94, 4.42, 28.43], [-7.45, 0.38, 28.43], [-2.83, 4.58, 28.36], [-6.26, 5.67, 26.87], [-5.69, 2.18, 26.89], [-4.33, 4.8, 26.89], [-7.44, 0.43, 25.36], [-6.93, 4.36, 25.37], [-5.02, 3.48, 25.38], [-5.92, 0.25, 23.9], [-4.34, 4.74, 23.84], [-5.64, 2.27, 23.76], [-6.94, 4.42, 22.44], [-7.4, 0.4, 22.4], [-2.83, 4.56, 22.31], [-6.31, 5.64, 20.94], [-5.7, 2.25, 20.76], [-4.43, 4.7, 20.99], [1.05, 4.68, 31.23], [0.13, 2.3, 31.22], [-9.37, 1.3, 31.45], [-8.44, 4.58, 29.99], [-8.7, 2.56, 29.84], [-10.04, 0.06, 29.84], [-0.09, 2.24, 28.43], [1.27, 4.74, 28.43], [-7.19, 2.4, 28.36], [0.59, 3.49, 26.87], [-8.19, 6.54, 26.89], [-8.69, 2.62, 26.89], [1.25, 4.79, 25.36], [-0.08, 2.18, 25.37], [-9.36, 1.32, 25.39], [-8.45, 4.55, 23.92], [-8.72, 2.53, 23.78], [-8.2, 6.59, 23.86], [-0.07, 2.23, 22.47], [1.28, 4.73, 22.39], [-7.22, 2.42, 22.22], [0.55, 3.46, 20.89], [-9.93, 0.16, 20.93], [-8.82, 2.55, 20.79], [-3.3, 2.5, 31.23], [-4.22, 0.12, 31.22], [-0.66, 5.66, 31.45], [-1.59, 2.4, 29.99], [-1.85, 0.37, 29.84], [-1.32, 4.42, 29.84], [-4.44, 0.06, 28.43], [-3.09, 2.56, 28.43], [-0.34, 0.21, 28.36], [-3.77, 1.31, 26.87], [-1.34, 4.36, 26.89], [-1.84, 0.44, 26.89], [-3.11, 2.61, 25.37], [-2.57, 6.54, 25.37], [-0.66, 5.68, 25.4], [-1.6, 2.39, 23.92], [-1.87, 0.36, 23.81], [-1.34, 4.42, 23.85], [-4.48, 0.1, 22.34], [-3.12, 2.52, 22.41], [-0.35, 0.21, 22.3], [-3.78, 1.41, 20.75], [-1.17, 4.51, 21.0], [-1.89, 0.41, 20.85]], "largest_force_eV_per_A": 0.072}, "run_times": ["structure search with the learned potential PET-MAD and D3 (132 atoms): 217 s on 16 vCPUs (Intel Xeon).", "r²SCAN+rVV10 relaxation of a slab in our DFT code, 6 runs (132 atoms): 4,608 to 7,734 s each on 16 vCPUs (AMD EPYC).", "r²SCAN+rVV10 relaxation of a slab in our DFT code (132 atoms): 7,304 s on 16 vCPUs (AMD EPYC).", "r²SCAN+rVV10 single point of a slab in our DFT code, 2 runs (132 atoms): 764 to 1,032 s each on 60 vCPUs (AMD EPYC, Intel Xeon).", "r²SCAN+rVV10 relaxation of a slab in our DFT code, 5 runs (60 to 132 atoms): 109 to 4,132 s each on 16 vCPUs (AMD EPYC).", "r²SCAN+rVV10 single point of a slab in our DFT code, 4 runs (60 to 72 atoms): 65 to 210 s each on 16 vCPUs (AMD EPYC, Intel Xeon).", "r²SCAN+rVV10 single point of a slab in our DFT code (132 atoms): 4,254 s on 60 vCPUs (Intel Xeon)."]}